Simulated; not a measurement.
{"formula": "ZnV3O8", "space_group": "P2_1/m", "property": "electric field gradients and quadrupole couplings", "method": {"name": "r²SCAN+U (U = 1 eV on V)", "program": "dft", "known_error": "In our tests on 74 crystals, none a known magnet or with a U, 83 quadrupole couplings lay typically 10% from the measured ones, but small ones can be far off, and in four salts with nearly degenerate d orbitals Fe's Mössbauer splittings were mostly 1.6 to 3 times too large."}, "notes": ["The gradients are for atoms at rest. Vzz is the tensor's principal value of largest size. A coupling is the size of eQVzz/h, for the isotope's tabulated quadrupole moment Q (Stone, IAEA, INDC(NDS)-0833, 2021). A site's number counts its element's sites in the structure's order.", "The gradients are those of the magnetic state, whose order, uneven filling of the orbitals or slight distortion can give a site a gradient or an asymmetry that the structure's symmetry forbids. Where it makes a site's atoms differ, the largest is given. An NQR line leaves out the hyperfine field of that order, which would split it.", "The remaining notes are on the crystal's structure and ground state.", "r²SCAN+U can choose the wrong magnetic order, or give one to a crystal that really has none.", "A U can give moments to a compound with one d electron that really has none, as it does the metal SrVO₃, and VO₂, whose ions really pair."], "caution": "Some of these results are doubtful; see the notes after them.", "structure": {"cell": {"a": 6.875, "b": 3.551, "c": 12.477, "beta": 94.11}, "sites": [["Zn", "2e", 0.0346, -0.25, 0.3085], ["V", "2e", 0.3117, 0.25, 0.5059], ["V", "2e", 0.6168, 0.25, 0.8746], ["V", "2e", 0.7444, 0.25, 0.1204], ["O", "2e", 0.1393, 0.25, 0.405], ["O", "2e", 0.2072, 0.25, 0.6204], ["O", "2e", 0.3307, 0.25, 0.8511], ["O", "2e", 0.4585, 0.25, 0.0939], ["O", "2e", 0.6061, 0.25, 0.5047], ["O", "2e", 0.7228, 0.25, 0.7616], ["O", "2e", 0.8114, 0.25, 0.9935], ["O", "2e", 0.9381, 0.25, 0.2096]], "relaxed_in": "r²SCAN+U (U = 1 eV on V)", "starting_structure": "a calculated one from the Open Quantum Materials Database"}, "values": {"sites": {"Zn": {"Vzz_1e21_V_per_m2": -8.48, "asymmetry": 0.56, "isotope": "67Zn", "quadrupole_coupling_size_MHz": 25.0, "highest_NQR_line_MHz": 7.12}, "V1": {"Vzz_1e21_V_per_m2": -1.3, "asymmetry": 0.47, "Vzz_axis": "at 42° to its shortest bond (to O)", "isotope": "51V", "quadrupole_coupling_size_MHz": 1.63, "highest_NQR_line_MHz": 0.342}, "V2": {"Vzz_1e21_V_per_m2": 7.32, "asymmetry": 0.74, "Vzz_axis": "towards a neighbouring O", "isotope": "51V", "quadrupole_coupling_size_MHz": 9.2, "highest_NQR_line_MHz": 1.86}, "V3": {"Vzz_1e21_V_per_m2": -6.55, "asymmetry": 0.1, "Vzz_axis": "towards a neighbouring O", "isotope": "51V", "quadrupole_coupling_size_MHz": 8.23, "highest_NQR_line_MHz": 1.76}, "O1": {"Vzz_1e21_V_per_m2": -4.66, "asymmetry": 0.54, "isotope": "17O", "quadrupole_coupling_size_MHz": 2.89, "highest_NQR_line_MHz": 0.823}, "O2": {"Vzz_1e21_V_per_m2": -3.48, "asymmetry": 0.84, "isotope": "17O", "quadrupole_coupling_size_MHz": 2.15, "highest_NQR_line_MHz": 0.584}, "O3": {"Vzz_1e21_V_per_m2": 4.57, "asymmetry": 0.95, "isotope": "17O", "quadrupole_coupling_size_MHz": 2.83, "highest_NQR_line_MHz": 0.754}, "O4": {"Vzz_1e21_V_per_m2": -2.57, "asymmetry": 0.76, "isotope": "17O", "quadrupole_coupling_size_MHz": 1.59, "highest_NQR_line_MHz": 0.438}, "O5": {"Vzz_1e21_V_per_m2": -4.66, "asymmetry": 0.91, "isotope": "17O", "quadrupole_coupling_size_MHz": 2.88, "highest_NQR_line_MHz": 0.773}, "O6": {"Vzz_1e21_V_per_m2": 3.29, "asymmetry": 0.33, "isotope": "17O", "quadrupole_coupling_size_MHz": 2.03, "highest_NQR_line_MHz": 0.598}, "O7": {"Vzz_1e21_V_per_m2": -3.02, "asymmetry": 0.7, "isotope": "17O", "quadrupole_coupling_size_MHz": 1.87, "highest_NQR_line_MHz": 0.519}, "O8": {"Vzz_1e21_V_per_m2": -4.11, "asymmetry": 0.85, "isotope": "17O", "quadrupole_coupling_size_MHz": 2.55, "highest_NQR_line_MHz": 0.691}}}, "ground_state": {"method": "r²SCAN+U", "program": "dft", "energy_above_hull_meV_per_atom": 37, "magnetic_order": "ferromagnetic", "kind_of_order_is_decided_in_this_method": false}, "notes_on_the_results": {"notes": ["By Löwdin's projections, V1's d orbitals hold 3.19 electrons, and dxy + dx²−y² − (dxz + dyz)/2 − dz² is −0.19, with z along the axis of Vzz; V2's d orbitals hold 3.24 electrons, and dxy + dx²−y² − (dxz + dyz)/2 − dz² is +0.34, with z along the axis of Vzz; V3's d orbitals hold 3.19 electrons, and dxy + dx²−y² − (dxz + dyz)/2 − dz² is −0.13, with z along the axis of Vzz. These counts move charge from anions to cations, so they compare only between sites with like neighbours, and to about 0.03 electron. A positive imbalance makes Vzz more positive, but uneven p orbitals, which aren't counted, often outweigh it.", "Where the asymmetry is near 1, Vzz's sign and axis say little.", "The remaining notes are on the crystal's structure and ground state.", "The crystal's relaxation moved far from the starting structure.", "The crystal lies 37 meV per atom above another structure of this formula, a measured one (COD 1525827) in space group Iba2.", "The magnetic order is undecided, since the lowest states are too close to rank with confidence.", "The electrons with a U may settle in several states, and this is the lowest that a search found in this cell."]}, "run_times": {"this_property": ["r²SCAN+U single point with electric field gradients (24 atoms, 144 k-points, spin-polarised): 40 s on 16 vCPUs (AMD EPYC).", "r²SCAN+U single point (24 atoms, 144 k-points, spin-polarised): 46 s on 16 vCPUs (AMD EPYC).", "Together these used 23 vCPU-minutes."]}}